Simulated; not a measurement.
{"formula": "Al2MoO6", "space_group": "P4_2/mnm", "property": "dielectric response", "method": {"name": "r²SCAN perturbation theory, at 0 K", "program": "dft", "known_error": "In our tests against measurements, in r²SCAN, electronic permittivities over 5, in transition metals' compounds, were typically 16% too high (12 crystals), and static ones from 20 to 40 were 16% off (20, mostly measured at room temperature)."}, "notes": ["In our tests on crystals that have gaps under 1.5 eV and no Pb or Bi, the electronic permittivity was up to 40% off.", "The indices and the reflectance, at normal incidence, hold well below the gap and above the vibrations, and the polarisability is by Clausius and Mossotti's relation. A single permittivity is a mean over directions, and the single index and the reflectance follow from the mean electronic permittivity. The principal indices are listed lowest first, and the birefringence is their spread.", "Tensors have x along a and y in the plane of a and b, and a Born tensor is that of the atom at its site's listed position, with a row for each direction of the field. An element's sites are numbered in the structure's order.", "The listed frequencies are harmonic, at Γ and transverse, with each degenerate set given once. Stability away from Γ wasn't calculated.", "The remaining notes are on the crystal's structure and ground state.", "The gap in r²SCAN is typically 20 to 30% too narrow, by our tests."], "caution": "Some of these results are doubtful; see the notes after them.", "structure": {"cell": {"a": 4.487, "c": 8.572}, "sites": [["Al", "4e", 0, 0, 0.336], ["Mo", "2a", 0, 0, 0], ["O", "4f", 0.305, 0.305, 0], ["O", "8j", 0.3019, 0.3019, 0.3338]], "relaxed_in": "r²SCAN", "starting_structure": "a calculated one from the Alexandria database"}, "values": {"static_permittivity": 25.1, "electronic_permittivity": 5.24, "ionic_permittivity": 19.9, "refractive_index": 2.29, "principal_refractive_indices": [2.241, 2.241, 2.381], "birefringence": 0.14, "reflectance_below_the_gap": 0.154, "electronic_polarisability_Å3_per_formula_unit": 12.1, "static_permittivity_tensor": [[25.0, 0, 0], [0, 25.0, 0], [0, 0, 25.4]], "electronic_permittivity_tensor": [[5.02, 0, 0], [0, 5.02, 0], [0, 0, 5.67]], "born_charges_e": [{"site": "Al", "mean": 3.64, "tensor": [[3.53, 0.49, 0], [0.49, 3.53, 0], [0, 0, 3.85]]}, {"site": "Mo", "mean": 7.47, "tensor": [[7.01, 0.49, 0], [0.49, 7.01, 0], [0, 0, 8.4]]}, {"site": "O1", "mean": -2.52, "tensor": [[-2.98, -1.62, 0], [-1.62, -2.98, 0], [0, 0, -1.59]]}, {"site": "O2", "mean": -2.43, "tensor": [[-2.03, -0.78, -0.95], [-0.78, -2.03, -0.95], [-0.79, -0.79, -3.23]]}], "infrared_active_frequencies_cm-1": [87, 302, 317, 349, 362, 410, 443, 463, 559, 577, 632, 686], "permittivity_that_each_adds": [2.26, 3.58, 2.12, 5.34, 3.45, 0.13, 0.98, 0.04, 0.96, 0.07, 0.76, 0.21], "other_optical_frequencies_cm-1": [169, 235, 250, 271, 278, 316, 336, 377, 424, 446, 450, 456, 462, 493, 493, 545, 548, 576, 653, 660, 705, 750, 817, 853, 872], "highest_polar_longitudinal_frequency_cm-1": 851}, "ground_state": {"method": "r²SCAN", "program": "dft", "energy_above_hull_meV_per_atom": 60, "magnetic_order": "none"}, "notes_on_the_results": {"notes": ["The k-mesh may be coarse for the vibrations. It wasn't refined further, since a small error in their forces would change the static permittivity by under 4%.", "The least direct gap is only 1.22 eV in r²SCAN, whose gaps are usually too narrow, so the electronic permittivity and the figures that grow with it may be too large. In our tests r²SCAN's ε∞ was 7% above measurement in GaAs, but 29% in Cu₂O, whose band edge has d states.", "Of the 19.9 that the ions add to the mean permittivity, 5.34 comes from the vibration at 349 cm⁻¹ (kinetic energy 58% O and 40% Mo), 3.58 from that at 302 cm⁻¹ (50% O and 47% Mo) and 3.45 from that at 362 cm⁻¹ (54% Al and 40% O). The lowest vibration that adds 0.1 or more is at 87 cm⁻¹ (70% Mo and 24% Al), and adds 2.26. The polar vibrations' mean frequency, weighted by what each adds and taken over inverse squares, is 213 cm⁻¹.", "The lowest optical vibration's kinetic energy is 70% Mo and 24% Al, and the highest one's 96% O.", "The structure's symmetry forbids piezoelectricity."]}, "run_times": {"this_property": ["r²SCAN DFPT Γ-point phonons, permittivity and Born charges with their ground state (18 atoms, 128 k-points, further k-points of its own for the field's response): 5 s on one H100 GPU."]}}